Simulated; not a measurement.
{"formula": "Cu6Hg3As4S12", "space_group": "R3", "property": "relaxed structure and formation energy", "method": {"name": "r²SCAN", "program": "dft", "known_error": "On compounds other than oxides and halides in our tests, it missed measured formation enthalpies by 0.06 eV per atom and volumes by 1.6% on average. Its competing phases and elements may have used any of our builds. Put on one zero, their energies agreed within 0.13 meV per atom in nine of ten, but about one magnetic run in fifty ended in another state."}, "notes": ["The values with spin–orbit coupling rest on a further run, with no atom moved. All the others leave it out.", "The hull is built from a list of measured and predicted phases of these elements, in the same method. Most of those were relaxed by a learned potential and then loosely by DFT, which in a few left the potential's cell as it was.", "In our tests the cohesive energies of 22 transition metals missed by 0.4 eV per atom on average, and a compound carries its elements' errors in proportion.", "A label such as Cu1 counts that element's sites, in the structure's order.", "Our list of phases has no other structure of this formula, so none was compared.", "r²SCAN puts Cu's and Ag's filled d levels too high, so such a compound's gap is typically 0.6 to 1.1 eV too narrow, and can close."], "caution": "Some of these results are doubtful; see the notes after them.", "values": {"formation_energy_eV_per_atom": -0.257, "energy_above_hull_meV_per_atom": 29, "cohesive_energy_eV_per_atom": 3.12, "band_gap_eV": 0.53, "gap_is_direct": true, "least_direct_gap_eV": 0.53, "density_g_per_cm3": 5.41, "volume_Å3_per_atom": 20.46, "magnetic_order": "none", "formation_energy_with_spin_orbit_eV_per_atom": -0.261, "band_gap_with_spin_orbit_eV": 0.52, "least_direct_gap_with_spin_orbit_eV": 0.52, "dimensions_of_bonding": 3, "is_polar": true, "nearest_neighbours_Å": {"Cu–S": 2.26, "As–S": 2.28, "Hg–S": 2.54}, "neighbours": {"Cu1 and Cu2": "4 S at 2.26 to 2.36 Å [CuS₄, with angles of 98 to 128°]", "Hg": "4 S at 2.54 to 2.60 Å [HgS₄ tetrahedron, angles 101 to 116°]", "As1 and As2": "3 S at 2.28 to 2.33 Å [AsS₃ trigonal pyramid]", "S1 and S2": "2 Cu at 2.30 Å, 1 As at 2.29 to 2.33 Å and 1 Hg at 2.54 to 2.56 Å", "S3": "1 As at 2.30 Å, 1 Cu at 2.36 Å and 2 Hg at 2.58 and 2.60 Å", "S4": "3 Cu (1 at 2.26, 1 at 2.27 and 1 at 2.31 Å) and 1 As at 2.28 Å"}, "shortest_distances_of_other_pairs_Å": {"Cu–Cu": 3.27, "Cu–Hg": 3.66, "Hg–Hg": 3.88}, "lowest_mixture_of_other_formulas": [{"formula": "Cu9As4S12", "space_group": "R3", "share_of_atoms": 0.667, "formation_energy_eV_per_atom": -0.323, "structure_is_by_analogy": true}, {"formula": "HgS", "space_group": "P3_221", "share_of_atoms": 0.24, "formation_energy_eV_per_atom": -0.24, "structure_is_from": "the Materials Project"}, {"formula": "As4S4", "space_group": "P2_1/c", "share_of_atoms": 0.08, "formation_energy_eV_per_atom": -0.169, "structure_is_from": "the Materials Project"}, {"formula": "As", "share_of_atoms": 0.013}], "energy_above_that_mixture_meV_per_atom": 29}, "measured": ["Measured at an unlisted temperature: a = 13.750 Å and c = 9.360 Å (Vasil’ev et al., Geology of Ore Deposits, 2010; COD 9014626). The relaxed volume is 0.1% larger. In the measured cell, the relaxed fractional coordinates put every atom within 0.16 Å of its measured place. One Cu atom's 4 nearest S in the measured crystal lie at a mean of 2.37 Å, and in the relaxed one the same atoms lie at a mean of 2.30 Å. Either the calculation or the measurement may be at fault, since published coordinates are often much less sure than the cell.", "Measured: density 5.5 g/cm³ (aktashite, experimental density).", "Measured: density 5.5 g/cm³ (aktashite).", "Measured: volume 20.43 Å³/atom (diffraction).", "Measured: volume 20.31 Å³/atom (diffraction)."], "structure": {"cell": {"a": 13.78, "c": 9.332}, "sites": [["Cu", "9b", 0.0347, 0.5964, 0], ["Cu", "9b", 0.0515, 0.1551, 0.6728], ["Hg", "9b", 0.109, 0.3638, 0.9971], ["As", "3a", 0, 0, 0.3093], ["As", "9b", 0.1698, 0.1164, 0.9906], ["S", "9b", 0.0386, 0.6099, 0.754], ["S", "9b", 0.0588, 0.1665, 0.4266], ["S", "9b", 0.11, 0.3448, 0.7197], ["S", "9b", 0.1933, 0.1295, 0.7486]], "relaxed_in": "r²SCAN", "before_relaxation": {"source": "a measured one from the Crystallography Open Database", "space_group": "R3", "cell": {"a": 13.75, "c": 9.36}, "sites": [["Cu", "9b", 0.0401, 0.5986, 0], ["Cu", "9b", 0.0565, 0.1599, 0.6728], ["Hg", "9b", 0.1054, 0.3609, 0.9876], ["As", "3a", 0, 0, 0.3046], ["As", "9b", 0.1668, 0.1134, 0.99], ["S", "9b", 0.0447, 0.6066, 0.7448], ["S", "9b", 0.0465, 0.1633, 0.4275], ["S", "9b", 0.1067, 0.3465, 0.7184], ["S", "9b", 0.1961, 0.1297, 0.7556]]}}, "notes_on_the_results": {"notes": ["DFT reaches this structure both by itself and after a learned potential has taken the relaxation's first steps. No distortion of lower symmetry was looked for, except any that an order of spins or orbitals brings, so the crystal may be unstable against one.", "With a gap as narrow as this crystal's, r²SCAN can put the wrong valley lowest, as it does in Ge.", "Through its 4 S, each Cu shares corners with 5 Cu (Cu–S–Cu 92 to 123°), 3 Hg and 4 As. Through its 4 S, Hg shares corners with 6 Cu, 2 Hg (Hg–S–Hg 97°) and 4 As. Through its 3 S, each As shares corners with 6 Cu and 3 Hg.", "The formation energy is relative to fcc Cu, solid Hg, black As (not its usual form) and orthorhombic S₈.", "The relaxed crystal is itself among the listed phases, one from the Materials Project, and the Materials Project or the COD lists a sample in its space group.", "No moments survive from a start with parallel spins.", "The band gap is direct, at Γ."]}, "run_times": {"relaxation_and_ground_state": ["The learned potential PET-MAD, first guess at the structure, which DFT may not use (25 atoms): 12 s on 4 vCPUs (AMD EPYC).", "r²SCAN single point, 5 runs (25 atoms): from 14 s (3×3×3 k-mesh, spin-polarised) to 23 s (128 k-points) on 16 vCPUs (AMD EPYC), summing to 99 s.", "r²SCAN single point (25 atoms, 3×3×3 k-mesh): 20 s on 4 vCPUs (AMD EPYC).", "r²SCAN relaxation, 2 runs (25 atoms, 6 steps): 17 s (3×3×3 k-mesh) and 27 s (54 k-points) on 16 vCPUs (AMD EPYC).", "r²SCAN single point with band energies, 2 runs (25 atoms, 54 k-points): 14 s (bands at 3 k-points) and 19 s (bands at 44 k-points) on 16 vCPUs (AMD EPYC).", "r²SCAN+SOC single point with band energies (25 atoms, 3×3×3 k-mesh, bands at 7 k-points): 29 s on 16 vCPUs (AMD EPYC).", "Together these used 57 vCPU-minutes."]}}